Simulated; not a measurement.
{"formula": "TmCoGa5", "space_group": "P4/mmm", "property": "surface energy and work function", "of": {"face": "(1 0 0)", "termination": "half a plane of Ga, with TmCoGa2 at 2.08 Å beneath it as cut"}, "method": {"name": "r²SCAN on a slab", "program": "our DFT code", "known_error": "In our r²SCAN tests, work functions were 0.2 eV too low on average and up to 0.7 (37 faces of 16 crystals), and five elements' mean surface energies within 21% of measurement; compounds' are untested."}, "notes": ["The slab has no spin, so any moment that Co would take up at the face is left out.", "The surface stress is rough: in our test on one face of a metal, it went from 0.8 to 1.9 N/m with the mesh and the thickness.", "The cut leaves half of one plane on each side, and a face that ends in a whole plane can have very different values.", "The cut breaks 25.1 Ga–Ga (2.55 to 2.94 Å), 14.4 Tm–Ga (2.94 Å) and 7.2 Co–Ga (2.44 Å) bonds per nm², for the two new faces together.", "The slab is bare and stoichiometric. A learned potential (PET-OMat) chose its cut and starting positions, from which r²SCAN relaxed it. A reconstruction may have been missed, and no other thickness was tried.", "The remaining notes are on the crystal's structure and ground state.", "Tm is calculated as trivalent, with its 4f electrons held in the core, so their moment and levels are left out. Its PAW file is pslibrary's, regenerated with an added f projector that was set by agreement with VASP."], "values": {"surface_energy_J_per_m2": 1.42, "work_function_eV": 4.45, "tensile_surface_stress_averaged_over_directions_N_per_m": 1.8, "outer_atoms_move_out_from_slab_middle_A": {"Ga": -0.01}}, "structure": {"cell": {"a": 4.158, "c": 6.7}, "sites": [["Tm", "1a", 0, 0, 0], ["Co", "1b", 0, 0, 0.5], ["Ga", "1c", 0.5, 0.5, 0], ["Ga", "4i", 0, 0.5, 0.3096]], "relaxed_in": "r²SCAN", "starting_structure": "a calculated one from the Materials Project", "slab": {"atoms": 56, "thickness_A": 16.6, "surface_cell": {"a": 4.16, "b": 13.4, "gamma": 90.0}}}, "ground_state": {"method": "r²SCAN", "program": "our DFT code", "energy_above_hull_meV_per_atom": 0, "magnetic_order_without_4f_moments": "none"}, "notes_on_the_results": {"notes": ["Another cut of this face gives 1.33 J/m², as the mean of its two sides."]}, "run_times": {"this_property": ["The learned potential PET-OMat, first guess at the structure, which DFT may not use (7 atoms): 7 s on 4 vCPUs (Intel Xeon).", "The learned potential PET-OMat, screening and relaxations of candidate slabs, 3 runs (at most 112 atoms): from 36 s (1 face) to 2.8 min (13 faces) on 16 vCPUs, summing to 4.3 min.", "Our DFT code, r²SCAN relaxation in a fixed cell, 4 runs (cell with vacuum): from 18 s (14 atoms, 81 k-points, 4 steps) to 2.1 min (56 atoms, 27 k-points, 6 steps) on 16 vCPUs, summing to 4.5 min.", "Our DFT code, r²SCAN single point, 4 runs: from 32 s (28 atoms, 117 k-points, cell with vacuum) to 60 s (35 atoms, 70 k-points, cell with vacuum) on 16 vCPUs, summing to 3.0 min.", "Our DFT code, r²SCAN single point, 4 runs: from 34 s (7 atoms, 1,690 k-points) to 1.7 min (7 atoms, 2,100 k-points) on 4 vCPUs (Intel Xeon), summing to 4.4 min.", "Together these used 3.4 vCPU-hours.", "These runs were for 4 cuts of its faces together."]}}